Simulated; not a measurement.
{"film": "amorphous InGaZnO₄", "defect": "an oxygen vacancy", "method": "Plane-wave PAW DFT in VASP 6.6.1, with the potentials In_d, Ga_d_GW, Zn, O and H, at 450 eV, in a periodic amorphous cell of about 72 metal atoms, made self-consistent at the one k-point (¼, ¼, ¼). Each run begins with a rough one in PBEsol, which in a charged cell gives a BRMIX warning, as it starts from neutral atoms. Every run is a single point at a structure that r²SCAN relaxed in our DFT code, in a cell that a learned potential had quenched. A defect's structure is a minimum from a search about one site. It needn't be the lowest there, nor its charge the stable one. The cell has one defect for about 100 O, and a uniform background cancels any charge. Its O are matched to the perfect film's by the least movement, which also names any vacant site, and a distance from the defect is from the nearest of that site and its H. The O K edge is the absorption of X-rays by one O's 1s electron, in the dipole approximation, as the mean of three polarisations. The cell is made self-consistent, without spin, with a whole 1s electron or half of one taken from that O and from the cell, in the meta-GGA r²SCAN or LAK. With that density held, the empty levels are found at four special k-points. A line's energy is its level, plus the cost in total energy of the whole hole in the same functional, plus one constant for each method, which puts crystalline ZnO's highest peak at 537.6 eV, the median of seven published spectra, which span 1.1 eV. Lines are Gaussians, 1 eV wide at half height, and there are no vibrations or excitations of a second electron. Everything is for 528 to 548 eV. The edge is where the cross-section first reaches 0.25 Mb, the mean energy is weighted by it, and a peak is a maximum that stands out by 3% of the highest. An initial-state shift is the depth of r²SCAN's 1s level with no hole, less the mean in the perfect cell. For that, the levels of the half of the atoms that lie furthest from the defect are aligned with the perfect cell's. The O is the hydroxyl's, or at a vacancy the one within 4 Å whose level the vacancy changes most, up or down. It's compared with the O at the same site of the perfect film. A film's spectrum would be the mean over all its O. In, Ga and Zn count as bonded to O within 2.65, 2.35 and 2.5 Å, and to H within 2.45, 2.2 and 2.25, and H to O within 1.3.", "film's_making": "The film is modelled by 8 cubic, periodic and stoichiometric cells of 168 atoms, with no surface and no hydrogen of their own. A learned potential cooled each from a melt, at 10 K/ps from 1,900 to 700 K, at no pressure. r²SCAN relaxed the cells to zero pressure, though a cube keeps a shear stress of about 1 GPa, and aged them: it put a vacancy (neutral, and +2) or a proton at each O, or a hydride beside each metal atom, relaxed, undid that and relaxed again, and kept any form that was over 0.04 eV lower with no O–O or metal–metal bond. A wider search can still find lower ones. A sputtered or ALD film isn't made so, and its structure may differ.", "known_errors": "At three sites in r²SCAN with a whole hole, a 3×3×3 mesh in place of the four k-points changed the cross-section by 1% on average, and moved the edge and peaks by at most 0.1 eV, though a faint peak can come or go. No larger cell was tried, and no second code has repeated a spectrum.", "lab_check": "Six measured peaks of crystalline β-Ga₂O₃, In₂O₃ and Mg(OH)₂ were compared with our nearest ones. On the scale that we had fixed beforehand, from the highest peaks of ZnO and MgO, r²SCAN's with a whole hole were 1.0 eV off on average, or 30% of the peaks' spacing, which misses our bar of 15%. That matched different peaks of MgO, so after seeing the spectra we set the scale here on ZnO alone. On it the miss is 0.5 eV (15%) with a whole hole in either functional, which is no fresh test. Half a hole does as well on the oxides, but gives no separate first peak in the hydroxide. The heights weren't checked, and we found no measured spectrum of a film like these or of a defect.", "series": "O K edges: oxygen vacancies in amorphous InGaZnO₄", "cell": {"name": "cell 6, site 73", "atoms_with_no_defect": "In24 Ga24 Zn24 O96", "side_Å": 12.75, "film's_density_g/cm³": 5.84}, "charge": "0", "metals_about_the_vacant_site_in_the_perfect_film": "In3Ga", "atoms_within_4_Å_of_the_defect_or_described_below,_by_their_numbers_in_this_cell,_xyz_in_Å": "the vacant site: 0.00 0.00 0.00; Ga 32: -1.66 -0.18 0.79; In 12: 1.55 -1.21 0.05; In 9: -0.59 -0.58 -2.17; O 163: -1.81 1.67 0.27; In 0: -0.01 2.52 -0.50; O 157: -2.44 -0.57 -1.04; O 138: -0.07 1.40 -2.32; O 154: 2.77 0.54 0.53; O 152: 1.28 -1.57 -2.10; O 133: -1.22 -0.82 2.56; O 116: 1.76 -1.36 2.17; O 149: 0.57 -3.19 0.29; Ga 41: 0.24 -1.74 3.16; O 110: 0.94 1.82 2.98; O 93: 1.90 3.09 0.19; In 2: 2.53 0.55 2.71; O 144: -1.36 -2.69 -2.25; Zn 65: -3.29 1.26 -1.37; O 108: -3.49 -0.42 1.42; Ga 30: -2.91 -2.39 -1.29", "about_this_form": ["In r²SCAN this form's highest filled level lies over the conduction edge or within 0.3 eV of it, so in a larger cell the band may take its electrons."], "O": "atom 163", "is": "the most changed O within 4 Å", "neighbours_(and_how_many_O_each_metal_has)": "Ga at 1.92 Å (4 O), Zn at 1.97 Å (4 O), In at 2.13 Å (5 O), Zn at 2.25 Å (5 O)", "from_the_defect_Å": 2.48, "in_the_perfect_film": "Ga at 1.93 Å (5 O), Zn at 1.94 Å (4 O), Zn at 2.13 Å (5 O), In at 2.16 Å (6 O)", "moved_from_there_Å": 0.17, "initial-state_shift_in_r²SCAN_eV": 0.62, "of_which_the_change_from_the_perfect_film_eV": 0.25, "absorption_in_the_perfect_film": {"cross-section_in_Mb_at_every_0.5_eV_from_528_eV": {"r²SCAN, whole hole": "0.00 0.00 0.00 0.00 0.00 0.00 0.02 0.07 0.17 0.37 0.61 0.80 0.95 1.13 1.07 0.85 0.77 0.80 0.75 0.63 0.52 0.49 0.54 0.65 0.71 0.67 0.59 0.56 0.54 0.51 0.54 0.57 0.54 0.48 0.43 0.39 0.34 0.30 0.30 0.30 0.30", "r²SCAN, half a hole": "0.00 0.00 0.00 0.00 0.00 0.01 0.04 0.11 0.24 0.42 0.54 0.64 0.86 1.14 1.16 0.96 0.89 0.97 0.94 0.77 0.64 0.59 0.65 0.75 0.77 0.78 0.77 0.73 0.63 0.62 0.68 0.72 0.72 0.63 0.55 0.47 0.40 0.37 0.35 0.34 0.36", "LAK, whole hole": "0.00 0.00 0.00 0.00 0.00 0.00 0.02 0.08 0.19 0.42 0.69 0.86 0.99 1.07 0.95 0.78 0.75 0.75 0.69 0.57 0.48 0.47 0.54 0.64 0.68 0.62 0.56 0.53 0.52 0.50 0.53 0.56 0.54 0.49 0.43 0.38 0.33 0.30 0.30 0.30 0.30"}, "peaks_in_eV_(and_Mb)": {"r²SCAN, whole hole": "534.6 (1.15), 540.0 (0.71), 543.4 (0.57)", "r²SCAN, half a hole": "534.8 (1.20), 536.7 (0.98), 540.7 (0.78), 543.7 (0.73)", "LAK, whole hole": "534.5 (1.07), 539.9 (0.68), 543.4 (0.56)"}, "edge_eV": {"r²SCAN, whole hole": 532.24, "r²SCAN, half a hole": 532.03, "LAK, whole hole": 532.15}, "mean_energy_eV": {"r²SCAN, whole hole": 538.86, "r²SCAN, half a hole": 539.15, "LAK, whole hole": 538.81}}, "absorption_with_the_defect": {"cross-section_in_Mb_at_every_0.5_eV_from_528_eV": {"r²SCAN, whole hole": "0.00 0.00 0.00 0.00 0.00 0.01 0.05 0.21 0.48 0.67 0.67 0.68 0.92 1.04 0.89 0.78 0.73 0.72 0.71 0.65 0.60 0.57 0.51 0.51 0.55 0.56 0.54 0.53 0.52 0.48 0.46 0.47 0.48 0.46 0.44 0.41 0.36 0.34 0.34 0.32 0.32", "r²SCAN, half a hole": "0.00 0.00 0.00 0.00 0.01 0.04 0.14 0.35 0.63 0.70 0.58 0.65 0.97 1.15 1.03 0.88 0.83 0.86 0.85 0.81 0.77 0.66 0.61 0.62 0.64 0.66 0.68 0.65 0.60 0.58 0.58 0.59 0.59 0.57 0.54 0.46 0.42 0.41 0.38 0.37 0.38", "LAK, whole hole": "0.00 0.00 0.00 0.00 0.00 0.01 0.07 0.25 0.51 0.67 0.68 0.79 0.99 0.93 0.77 0.72 0.68 0.68 0.67 0.60 0.57 0.54 0.49 0.49 0.52 0.53 0.52 0.51 0.48 0.46 0.46 0.47 0.48 0.46 0.44 0.40 0.35 0.34 0.33 0.32 0.32"}, "peaks_in_eV_(and_Mb)": {"r²SCAN, whole hole": "532.7 (0.69), 534.4 (1.04), 540.3 (0.56)", "r²SCAN, half a hole": "532.3 (0.71), 534.5 (1.15), 541.0 (0.68)", "LAK, whole hole": "534.1 (1.01), 540.4 (0.53)"}, "edge_eV": {"r²SCAN, whole hole": 531.58, "r²SCAN, half a hole": 531.31, "LAK, whole hole": 531.49}, "mean_energy_eV": {"r²SCAN, whole hole": 538.65, "r²SCAN, half a hole": 538.73, "LAK, whole hole": 538.59}}, "change_from_the_perfect_film_eV": {"edge": {"r²SCAN, whole hole": -0.66, "r²SCAN, half a hole": -0.72, "LAK, whole hole": -0.66}, "mean energy": {"r²SCAN, whole hole": -0.21, "r²SCAN, half a hole": -0.42, "LAK, whole hole": -0.22}}, "run_times": ["r²SCAN ground state, with core levels and field gradients, in VASP, 2 runs (167 to 168 atoms): 497 to 962 s each on 16 vCPUs (AMD EPYC, Intel Xeon).", "r²SCAN single point with a core hole, and its absorption at that density, in VASP, 2 runs (167 to 168 atoms): 1,988 to 2,101 s each on 16 vCPUs (AMD EPYC).", "r²SCAN single point with half a core hole, and its absorption at that density, in VASP, 2 runs (167 to 168 atoms): 1,439 to 1,893 s each on 16 vCPUs (AMD EPYC).", "LAK single point with a core hole, and its absorption at that density, in VASP, 2 runs (167 to 168 atoms): 2,173 to 2,440 s each on 16 vCPUs (AMD EPYC).", "LAK ground state, with core levels and field gradients, in VASP, 2 runs (167 to 168 atoms): 847 to 863 s each on 16 vCPUs (AMD EPYC)."]}